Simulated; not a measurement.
{"formula": "RbNa2LaCl6", "space_group": "R3", "property": "Bader charges", "method": {"name": "r²SCAN+rVV10, with Bader's analysis of the density", "program": "our DFT code", "known_error": "In our tests on over 100 crystals, our DFT code's and VASP's mean charges of an element differed by 0.01 e in the median, and by about 0.3 e at most, in perchlorates, where our DFT code's match a calculation with all the electrons."}, "notes": ["A Bader charge is not an oxidation state: in a salt it's usually smaller, and in an alloy it also counts how the atoms share the space.", "Our own script averages the atoms' charges, and gives any maximum of the density on a bond between two like atoms of a non-metal or metalloid to those atoms.", "The remaining notes are on the crystal's structure and ground state.", "The gap of a halide in r²SCAN+rVV10 is typically 25 to 35% too narrow, by our tests."], "structure": {"cell": {"a": 7.25, "c": 19.152}, "sites": [["Rb", "3a", 0, 0, 0], ["Na", "3a", 0, 0, 0.2133], ["Na", "3a", 0, 0, 0.7255], ["La", "3a", 0, 0, 0.5249], ["Cl", "9b", 0.0205, 0.3415, 0.7957], ["Cl", "9b", 0.0977, 0.7469, 0.2909]], "relaxed_in": "r²SCAN+rVV10", "starting_structure": "a calculated one from the Alexandria database"}, "values": {"mean_charges_e": {"Rb": 0.88, "Na": 0.88, "La": 2.12, "Cl": -0.79}, "mean_basin_volumes_Å3": {"Rb": 28.6, "Na": 9.1, "La": 21.6, "Cl": 36.3}}, "ground_state": {"method": "r²SCAN+rVV10", "program": "our DFT code", "energy_above_hull_meV_per_atom": 66, "magnetic_order": "none"}, "run_times": {"this_property": ["Our DFT code, r²SCAN+rVV10 single point with Bader charges (10 atoms, 5×5×5 k-mesh): 45 s on 4 vCPUs (Intel Xeon)."]}}